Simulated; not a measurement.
{"formula": "HgZn3Te4", "space_group": "Pmn2_1", "property": "phonon spectrum", "method": {"name": "harmonic phonons by finite displacements in r²SCAN+rVV10", "program": "The DFT code for the forces and phonopy 4.13 for the interpolation, with our own scripts for the force constants and sums", "known_error": "In our tests of r²SCAN on insulators without moments, the highest optical frequency at Γ, without any longitudinal shift, was typically 1.3% from the measured one (91 crystals) and the entropy at 298 K 1.2% (62), with nine in ten within about 6 and 4%, but one soft polar mode was 30% too low."}, "notes": ["The force constants are from frozen waves at 8 distinct wavevectors, on a superlattice that is at least 14 Å across.", "The LO–TO splitting is from Born charges and ε∞ found by perturbation theory with r²SCAN.", "The optical frequencies at Γ are without the shift of the longitudinal modes.", "The sums over the modes are given whether or not the crystal survives to each temperature, and leave out anharmonicity and thermal expansion.", "An instability between the calculated wavevectors could be missed, as could a weak one to a uniform strain.", "The Debye temperature is that of a Debye spectrum with the same mean frequency, and can lie far from the usual one, which rests on the sound waves.", "The dispersion's lines are in the reciprocal axes of the conventional cell, and run from Γ up to the wave that doubles the primitive cell. A point with * is interpolated, which is least sure for the lowest branches, and can make a real mode imaginary. At ζ = 0 the longitudinal modes have their shift for that direction.", "Wavevectors q are in the reciprocal axes of the conventional cell.", "The values leave out spin–orbit coupling.", "The remaining notes are on the crystal's structure and ground state.", "Without spin–orbit coupling, a narrow gap in r²SCAN+rVV10 of a compound of Sb, Te, Hg or Tl can be too wide as well as too narrow.", "With spin–orbit coupling a gap in r²SCAN+rVV10 is usually too narrow, so it needn't be nearer the real one than the gap without."], "structure": {"cell": {"a": 8.719, "b": 7.549, "c": 7.193}, "sites": [["Hg", "2a", 0, 0.1658, 0], ["Zn", "2a", 0, 0.8273, 0.4953], ["Zn", "4b", 0.2496, 0.335, 0.4935], ["Te", "2a", 0, 0.1617, 0.3906], ["Te", "2a", 0, 0.8155, 0.8617], ["Te", "4b", 0.2388, 0.6594, 0.3604]], "relaxed_in": "r²SCAN+rVV10", "starting_structure": "a calculated one from the Alexandria database"}, "values": {"has_imaginary_modes": false, "highest_frequency_cm-1": 202, "optical_frequencies_at_gamma_cm-1": [26, 29, 36, 38, 39, 45, 46, 50, 57, 59, 61, 63, 68, 70, 100, 100, 110, 120, 123, 126, 127, 127, 131, 131, 137, 138, 145, 164, 165, 168, 172, 174, 176, 176, 177, 178, 178, 179, 180, 180, 181, 182, 183, 186, 188], "highest_longitudinal_frequency_at_gamma_cm-1": 202, "frequencies_at_zone_boundary_cm-1": {"q = (0, 1/2, 0)": [25, 26, 27, 30, 31, 35, 36, 41, 43, 45, 51, 55, 59, 61, 67, 68, 74, 78, 106, 112, 117, 122, 124, 128, 130, 131, 135, 135, 142, 142, 166, 169, 170, 171, 171, 173, 174, 176, 178, 179, 180, 181, 181, 182, 183, 186, 192, 197], "q = (0, 0, 1/2)": [26, 26, 27, 27, 32, 32, 39, 39, 44, 44, 50, 50, 58, 58, 64, 64, 86, 86, 115, 115, 117, 117, 126, 126, 133, 133, 136, 136, 142, 142, 172, 172, 172, 172, 174, 174, 175, 175, 178, 178, 180, 180, 181, 181, 186, 186, 192, 192], "q = (1/2, 0, 0)": [28, 28, 29, 29, 38, 38, 46, 46, 49, 49, 61, 61, 66, 66, 67, 67, 68, 68, 109, 109, 117, 117, 121, 121, 131, 131, 136, 136, 140, 140, 164, 164, 169, 169, 173, 173, 178, 178, 180, 180, 181, 181, 182, 182, 184, 184, 194, 194], "q = (0, 1/2, 1/2)": [30, 30, 32, 32, 33, 33, 45, 45, 49, 49, 51, 51, 54, 54, 56, 56, 96, 96, 101, 101, 117, 117, 126, 126, 135, 135, 139, 139, 142, 142, 169, 169, 173, 173, 174, 174, 177, 177, 178, 178, 179, 179, 183, 183, 188, 188, 190, 190], "q = (1/2, 0, 1/2)": [31, 31, 32, 32, 38, 38, 48, 48, 49, 49, 54, 54, 63, 63, 65, 65, 90, 90, 96, 96, 119, 119, 127, 127, 134, 134, 138, 138, 138, 138, 170, 170, 171, 171, 173, 173, 175, 175, 178, 178, 181, 181, 183, 183, 187, 187, 189, 189], "q = (1/2, 1/2, 0)": [32, 32, 34, 34, 36, 36, 47, 47, 49, 49, 56, 56, 65, 65, 66, 66, 85, 85, 92, 92, 121, 121, 125, 125, 131, 131, 135, 135, 139, 139, 165, 165, 168, 168, 174, 174, 176, 176, 180, 180, 182, 182, 183, 183, 186, 186, 191, 191], "q = (1/2, 1/2, 1/2)": [33, 33, 34, 34, 37, 37, 52, 52, 53, 53, 55, 55, 57, 57, 58, 58, 104, 104, 107, 107, 109, 109, 114, 114, 133, 133, 135, 135, 142, 142, 170, 170, 172, 172, 176, 176, 178, 178, 178, 178, 182, 182, 183, 183, 185, 185, 187, 187]}, "dispersion_cm-1": {"(ζ, 0, 0)": {"ζ = 0": [0, 0, 0, 26, 29, 36, 38, 39, 45, 46, 50, 57, 59, 61, 63, 68, 70, 100, 100, 110, 123, 124, 126, 127, 127, 131, 131, 137, 138, 145, 164, 166, 168, 172, 174, 176, 177, 178, 178, 179, 180, 180, 181, 181, 182, 186, 188, 198], "ζ = 1/4*": [15, 16, 29, 32, 33, 37, 44, 45, 46, 48, 50, 54, 60, 62, 64, 68, 70, 86, 109, 111, 117, 121, 122, 125, 131, 132, 133, 136, 139, 143, 165, 166, 167, 169, 173, 175, 178, 178, 179, 179, 180, 181, 181, 182, 183, 185, 189, 197], "ζ = 1/2": [28, 28, 29, 29, 38, 38, 46, 46, 49, 49, 61, 61, 66, 66, 67, 67, 68, 68, 109, 109, 117, 117, 121, 121, 131, 131, 136, 136, 140, 140, 164, 164, 169, 169, 173, 173, 178, 178, 180, 180, 181, 181, 182, 182, 184, 184, 194, 194]}, "(0, ζ, 0)": {"ζ = 0": [0, 0, 0, 26, 29, 36, 38, 39, 46, 46, 50, 57, 59, 61, 63, 68, 70, 100, 101, 111, 120, 123, 126, 127, 127, 131, 131, 138, 141, 145, 164, 165, 168, 172, 174, 176, 176, 177, 178, 178, 179, 180, 181, 182, 183, 184, 186, 202], "ζ = 1/4*": [17, 17, 27, 32, 34, 36, 38, 40, 44, 46, 50, 54, 56, 58, 60, 68, 68, 99, 104, 106, 120, 121, 127, 128, 128, 132, 133, 137, 138, 145, 165, 167, 168, 173, 173, 175, 175, 175, 178, 179, 180, 180, 181, 182, 183, 186, 188, 200], "ζ = 1/2": [25, 26, 27, 30, 31, 35, 36, 41, 43, 45, 51, 55, 59, 61, 67, 68, 74, 78, 106, 112, 117, 122, 124, 128, 130, 131, 135, 135, 142, 142, 166, 169, 170, 171, 171, 173, 174, 176, 178, 179, 180, 181, 181, 182, 183, 186, 192, 197]}, "(0, 0, ζ)": {"ζ = 0": [0, 0, 0, 26, 29, 36, 38, 39, 45, 47, 50, 57, 59, 61, 63, 68, 70, 100, 100, 110, 120, 123, 126, 127, 128, 131, 133, 137, 139, 145, 165, 166, 169, 172, 174, 176, 176, 177, 178, 178, 179, 180, 181, 181, 183, 185, 188, 201], "ζ = 1/4*": [17, 17, 27, 28, 33, 37, 38, 40, 45, 49, 50, 51, 56, 60, 62, 64, 65, 106, 107, 113, 118, 121, 121, 127, 129, 134, 135, 138, 141, 141, 168, 168, 172, 172, 173, 176, 176, 177, 178, 178, 179, 180, 181, 182, 182, 185, 188, 198], "ζ = 1/2": [26, 26, 27, 27, 32, 32, 39, 39, 44, 44, 50, 50, 58, 58, 64, 64, 86, 86, 115, 115, 117, 117, 126, 126, 133, 133, 136, 136, 142, 142, 172, 172, 172, 172, 174, 174, 175, 175, 178, 178, 180, 180, 181, 181, 186, 186, 192, 192]}}, "density_of_states": {"bin_width_cm-1": 20, "percent_of_modes": [0, 13, 15, 7, 3, 8, 14, 3, 22, 16, 0]}, "mean_frequency_cm-1": 117, "mean_frequency_by_element_cm-1": {"Hg": 62, "Zn": 138, "Te": 115}, "debye_temperature_of_the_mean_frequency_K": 225, "widest_gap_cm-1": 18, "branch_groups": [{"branches": 30, "range_cm-1": [0, 145], "kinetic_energy_percent": {"Te": 58, "Zn": 22, "Hg": 20}}, {"branches": 18, "range_cm-1": [163, 202], "kinetic_energy_percent": {"Zn": 63, "Te": 37}}], "zero_point_energy_meV_per_atom": 21.8, "vibrational_free_energy_meV_per_atom": {"50 K": 20, "100 K": 13, "200 K": -16, "298 K": -56, "600 K": -223, "1000 K": -504}, "vibrational_entropy_J_per_K_mol_atoms": {"50 K": 8.6, "100 K": 19.4, "200 K": 34.4, "298 K": 43.8, "600 K": 61.0, "1000 K": 73.6}, "isochoric_heat_capacity_J_per_K_mol_atoms": {"50 K": 11.6, "100 K": 19.2, "200 K": 23.2, "298 K": 24.1, "600 K": 24.7, "1000 K": 24.9}, "isochoric_specific_heat_at_298_K_J_per_g_K": 0.213, "mean_on_site_force_constant_N_per_m": {"Hg": 68, "Zn": 85, "Te": 120}, "rms_displacement_along_one_axis_at_298_K_Å": {"Hg": 0.157, "Zn": 0.13, "Te": 0.114}, "rms_displacement_along_one_axis_at_0_K_Å": {"Hg": 0.044, "Zn": 0.051, "Te": 0.04}, "rms_displacement_by_axis_at_298_K_Å": {"Hg": {"a": 0.156, "b": 0.161, "c": 0.154}, "Zn": {"a": 0.131, "b": 0.131, "c": 0.129}, "Te": {"a": 0.115, "b": 0.115, "c": 0.111}}}, "ground_state": {"method": "r²SCAN+rVV10", "program": "dft", "energy_above_hull_meV_per_atom": 9, "magnetic_order": "none"}, "notes_on_the_results": {"notes": ["The zone's boundary is listed only where a wave doubles the cell. The softest mode there has 48% of its kinetic energy on Hg, 40% on Te and 12% on Zn, and moves the atoms mostly along a. Hg moves furthest."]}, "run_times": {"this_property": ["r²SCAN+rVV10 single point (16 atoms, 64 k-points): 74 s on 4 vCPUs (AMD EPYC).", "r²SCAN+rVV10 single point, 123 runs: from 18 s (16 atoms, 64 k-points) to 90 s (32 atoms, 32 k-points) on 16 vCPUs, summing to 86 min.", "r²SCAN DFPT permittivity and Born charges with their ground state (16 atoms, 48 k-points, 180-point k-mesh for the density and further k-points of its own for the field's response): 12 s on one H100 GPU.", "phonopy, phonon spectrum and thermal properties from given force constants (16 atoms): 4 s on 4 vCPUs (AMD EPYC).", "phonopy, phonon density of states from given force constants (16 atoms): 2 s on 4 vCPUs (AMD EPYC).", "phonopy, phonon dispersion from given force constants (16 atoms): 2 s on 4 vCPUs (AMD EPYC).", "Together these used 23 vCPU-hours and 12 s of an H100."]}}